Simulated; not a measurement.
{"formula": "LiTi2O4", "space_group": "Fd-3m", "property": "relaxed structure and ground state", "method": {"name": "LDA", "program": "dft", "in_general": "The crystal is relaxed with density functional theory in a plane-wave PAW code, using LDA, the local density approximation, with spin. DFT starts from a learned potential's guess (PET-MAD or PET-OMat) where that lies near the starting structure, and from the starting structure too where the guess goes far. A few collinear magnetic orders are tried wherever a moment survives, and the relaxation keeps the starting symmetry unless such an order lowers it. All this is at 0 K, for perfectly ordered crystals, without zero-point energy, spin–orbit coupling, a Hubbard U or long-range dispersion forces.", "caveats": ["Its PAW files were made for PBE, and in tests two programs' LDA formation energies typically differed by 0.01 eV per atom, and by 0.02 in oxides."]}, "structure": {"origin_choice": 2, "cell": {"a": 8.261}, "sites": [["Li", "8a", 0.125, 0.125, 0.125], ["Ti", "16d", 0.5, 0.5, 0.5], ["O", "32e", 0.2618, 0.2618, 0.2618]], "relaxed_in": "LDA", "starting_structure": "a measured one from the Crystallography Open Database", "before_relaxation": {"space_group": "Fd-3m", "origin_choice": 2, "cell": {"a": 8.391}, "sites": [["Li", "8a", 0.125, 0.125, 0.125], ["Ti", "16d", 0.5, 0.5, 0.5], ["O", "32e", 0.265, 0.265, 0.265]]}}, "values": {"volume_Å3_per_atom": 10.07, "density_g_per_cm3": 3.93, "formation_energy_eV_per_atom": -3.195, "band_gap_eV": 0.0, "magnetic_order": "none"}, "measured": ["Measured at an unlisted temperature: a = 8.391 Å (Deschanvres et al., Materials Research Bulletin, 1971; COD 1001100). The relaxed volume is 4.6% smaller. In the measured cell, the relaxed fractional coordinates put every atom within 0.05 Å of its measured place."], "notes_on_the_results": {"notes": ["Relaxed LiTi₂O₄: space group Fd-3m, 14 atoms in the primitive cell, 10.07 Å³ per atom, 3.93 g/cm³", "Neighbours: Li has 4 O at 1.96 Å [LiO₄ tetrahedron]. Ti has 6 O at 1.97 Å [TiO₆ octahedron, angles 84 to 96°]. O has 1 Li at 1.96 Å and 3 Ti at 1.97 Å. The shortest Ti–Ti distance is 2.92 Å, Li–Ti 3.42 Å and Li–Li 3.58 Å.", "Formation energy: −3.195 eV per atom, from bcc Li (space group Im-3m), ω-Ti (space group P6/mmm; LDA puts this form 24 meV per atom lower than hcp Ti) and O₂ molecules.", "Magnetism: no moments. No lower state came from starting with parallel or opposed spins. The first, coarse run had moments, which died in the relaxation.", "Band gap (LDA): none, so it is a metal. The density of states at the Fermi level, averaged over about 0.1 eV, is 0.41 per eV per atom."]}, "run_times": {"this_calculation": ["LDA single point, 10 runs: from 3 s (14 atoms, 5×5×5 k-mesh, light settings) to 9 s (28 atoms, 64 k-points, spin-polarised, light settings) on 4 vCPUs (AMD EPYC), summing to 50 s.", "LDA relaxation, 2 runs (14 atoms, 7×7×7 k-mesh, spin-polarised, 5 steps): 6 to 13 s each on 16 vCPUs (AMD EPYC).", "LDA single point with band energies (14 atoms, 7×7×7 k-mesh, bands at 68 k-points): 6 s on 4 vCPUs (AMD EPYC).", "Together these used 8.8 vCPU-minutes."]}}